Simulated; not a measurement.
{"formula": "Rb2CuVS4", "space_group": "Fddd", "property": "electronic permittivity and Born charges", "method": {"name": "HSE06 perturbation theory, with the ions held, on the structure from r²SCAN+rVV10", "program": "dft", "known_error": "In our tests of HSE06 on 19 crystals without moments, the electronic permittivity was typically 2% from the measured one, and at worst 35% too low."}, "notes": ["The indices and the reflectance, at normal incidence, hold well below the gap and above the vibrations, and the polarisability is by Clausius and Mossotti's relation. A single permittivity is a mean over directions, and the single index and the reflectance follow from the mean electronic permittivity. The principal indices are listed lowest first, and the birefringence is their spread.", "Tensors have x along a and y in the plane of a and b, and a Born tensor is that of the atom at its site's listed position, with a row for each direction of the field.", "The structure's stability wasn't tested in HSE06.", "The remaining notes are on the crystal's structure and ground state.", "r²SCAN+rVV10 puts Cu's and Ag's filled d levels too high, so such a compound's gap is typically 0.6 to 1.1 eV too narrow, and can close."], "caution": "Some of these results are doubtful; see the notes after them.", "values": {"electronic_permittivity": 4.29, "refractive_index": 2.07, "principal_refractive_indices": [1.906, 1.964, 2.319], "birefringence": 0.413, "reflectance_below_the_gap": 0.122, "electronic_polarisability_Å3_per_formula_unit": 25.9, "electronic_permittivity_tensor": [[5.38, 0, 0], [0, 3.86, 0], [0, 0, 3.63]], "born_charges_e": [{"site": "Rb", "mean": 1.3, "tensor": [[1.16, -0.02, 0], [0.03, 1.42, 0], [0, 0, 1.3]]}, {"site": "Cu", "mean": 0.09, "tensor": [[-0.32, 0, 0], [0, 0.29, 0], [0, 0, 0.3]]}, {"site": "V", "mean": 2.42, "tensor": [[3.86, 0, 0], [0, 1.94, 0], [0, 0, 1.46]]}, {"site": "S", "mean": -1.28, "tensor": [[-1.47, 1.11, -0.96], [0.5, -1.27, 0.76], [-0.35, 0.66, -1.09]]}]}, "structure": {"origin_choice": 2, "cell": {"a": 5.405, "b": 13.221, "c": 23.186}, "sites": [["Rb", "16g", 0.125, 0.125, 0.4462], ["Cu", "8a", 0.125, 0.125, 0.125], ["V", "8b", 0.125, 0.125, 0.625], ["S", "32h", 0.1073, 0.2801, 0.9286]], "relaxed_in": "r²SCAN+rVV10", "starting_structure": "a measured one from the Crystallography Open Database"}, "ground_state": {"method": "r²SCAN+rVV10", "program": "dft", "energy_above_hull_meV_per_atom": 0, "magnetic_order": "none"}, "notes_on_the_results": {"notes": ["Where the gap without exact exchange is narrow or closed, as it is here, HSE06's electronic permittivity can be far off."]}, "run_times": {"this_property": ["HSE06 single point (16 atoms, 15 k-points): 15 s on 16 vCPUs (AMD EPYC).", "HSE06 DFPT permittivity and Born charges with their ground state (16 atoms, 15 k-points, further k-points of its own for the field's response): 81 s on 32 vCPUs (Intel Xeon).", "Together these used 47 vCPU-minutes."]}}